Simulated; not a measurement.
{"formula": "C7H8O2S2", "space_group": "P2_1/c", "property": "band gap", "method": {"name": "HSE06, without phonons or spin–orbit coupling, but for the values that name the coupling", "program": "dft", "known_error": ""}, "notes": ["HSE06's band edges were sought on its k-mesh, at points where the ground state's bands lie at or near their edges, and where its own levels pointed to a narrower gap. So a place that symmetry doesn't fix is usually taken from those bands, and is only rough.", "Coordinates of k are in the reciprocal axes of the conventional cell."], "values": {"band_gap_eV": 3.52, "gap_type": "indirect", "valence_top_at": "Γ", "conduction_bottom_at": "zone-boundary point k = (0, 0.5, 0)", "least_direct_gap_eV": 3.63, "least_direct_gap_at": "near k = (0, 0.17, 0)", "band_gap_with_spin_orbit_eV": 3.51}, "structure": {"cell": {"a": 6.675, "b": 10.599, "c": 10.913, "beta": 106.32}, "sites": [["C", "4e", 0.0227, 0.2106, 0.0528], ["C", "4e", 0.0652, 0.1769, 0.4892], ["C", "4e", 0.0529, 0.6248, 0.1194], ["C", "4e", 0.1214, 0.6194, 0.4872], ["C", "4e", 0.2397, 0.678, 0.725], ["C", "4e", 0.2504, 0.6794, 0.2022], ["C", "4e", 0.2744, 0.6037, 0.6145], ["H", "4e", 0.0044, 0.5354, 0.1504], ["H", "4e", 0.1249, 0.1997, 0.1492], ["H", "4e", 0.0854, 0.6564, 0.7357], ["H", "4e", 0.1285, 0.5451, 0.4201], ["H", "4e", 0.2046, 0.1261, 0.541], ["H", "4e", 0.3037, 0.5038, 0.6379], ["H", "4e", 0.2971, 0.6313, 0.2936], ["H", "4e", 0.3565, 0.6518, 0.8135], ["O", "4e", 0.3085, 0.1119, 0.7876], ["O", "4e", 0.4423, 0.1417, 0.0206], ["S", "4e", 0.4711, 0.1595, 0.8953], ["S", "4e", 0.4658, 0.647, 0.1295]], "relaxed_in": "r²SCAN+rVV10", "starting_structure": "a measured one from the Crystallography Open Database"}, "ground_state": {"method": "r²SCAN+rVV10", "program": "dft", "energy_above_hull_meV_per_atom": 240, "band_gap_eV": 2.7, "magnetic_order": "none"}, "notes_on_the_results": {"notes": ["At their nearest, the two edges' k-points lie 0.30 Å⁻¹ apart.", "The gap with spin–orbit coupling is HSE06's, less the 0.01 eV that the coupling takes from the gap in r²SCAN on this structure.", "The remaining notes are on the crystal's structure and ground state.", "Its volume ends 7% smaller than in the measured structure from which it began. The calculation leaves out thermal and zero-point expansion."]}, "run_times": {"this_property": ["HSE06 single point with band energies (76 atoms, 16 k-points, bands at 5 k-points): 68 s on 32 vCPUs (Intel Xeon).", "r²SCAN single point, 2 runs (76 atoms): 10 s (16 k-points) and 40 s (60 k-points) on 16 vCPUs.", "r²SCAN single point with band energies, 2 runs (76 atoms, 16 k-points): 19 s (bands at 34 k-points) and 20 s (bands at 47 k-points) on 16 vCPUs (AMD EPYC).", "r²SCAN+SOC single point with band energies (76 atoms, 16 k-points, with a search for the band edges over many further k-points): 50 s on 16 vCPUs (Intel Xeon).", "Together these used 73 vCPU-minutes.", "Of these, the runs added for a study of the band edges with spin–orbit coupling (methods run: r²SCAN, r²SCAN+SOC) used 37 vCPU-minutes.", "A calculation may also rest on runs that weren't added for it."]}}